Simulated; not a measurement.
{"formula": "La2Ag3AuSn4", "space_group": "P-4m2", "property": "Mössbauer parameters", "of": {"nucleus": "197Au"}, "method": {"name": "r²SCAN", "program": "dft", "known_error": "Those of linear gold(I) were 11 to 38% too small, and those of square-planar gold(III) up to 1.9 mm/s off, most of all where the measured one is near zero."}, "notes": ["Spin–orbit coupling is left out, which can move the gradients at and beside Au and Sn. In our tests it moved some heavy elements' by next to nothing, and Bi's in Bi₂Se₃ by over half."], "values": {"sites": {"Au": {"isomer_shift_mm_per_s": null, "quadrupole_splitting_mm_per_s": -0.81, "Vzz_1e21_V_per_m2": -7.61, "asymmetry": 0, "Vzz_axis": "along c"}}}, "structure": {"cell": {"a": 4.62, "c": 11.521}, "sites": [["La", "2g", 0, 0.5, 0.2365], ["Ag", "1a", 0, 0, 0], ["Ag", "2g", 0, 0.5, 0.6389], ["Au", "1b", 0.5, 0.5, 0], ["Sn", "1c", 0.5, 0.5, 0.5], ["Sn", "1d", 0, 0, 0.5], ["Sn", "2g", 0, 0.5, 0.8687]], "relaxed_in": "r²SCAN", "starting_structure": "a calculated one from the Alexandria database"}, "ground_state": {"method": "r²SCAN", "program": "dft", "energy_above_hull_meV_per_atom": 30, "magnetic_order": "none"}, "notes_on_the_results": {"notes": ["The parameters are for atoms at rest. Velocities are for the γ ray of 77.3 keV. The splitting has the sign of eQVzz, for the ground level's tabulated quadrupole moment Q of +547 mb (Stone, IAEA, INDC(NDS)-0833, 2021).", "At Au the isomer shift comes out as +2.13 mm/s.", "By Löwdin's projections in the DFT code, Au's d orbitals hold 9.64 electrons, and dxy + dx²−y² − (dxz + dyz)/2 − dz² is +0.03, with z along the axis of Vzz. These counts move charge from anions to cations, so they compare only between sites with like neighbours, and to about 0.03 electron. A positive imbalance makes Vzz more positive, but uneven p orbitals, which aren't counted, often outweigh it.", "The isomer shift is against a source in Pt, from the density at the nucleus by a straight line that is fitted to the measured shifts of 12 sites. It misses those by nearly a fifth of their range, so the shift isn't given as a value."]}, "run_times": {"this_property": ["r²SCAN single point with electric field gradients (10 atoms, 1,620 k-points): 5.5 min on 4 vCPUs (Intel Xeon).", "r²SCAN single point with electric field gradients on a coarser k-mesh as a check (10 atoms, 768 k-points): 72 s on 4 vCPUs (Intel Xeon).", "r²SCAN single point (10 atoms, 384 k-points): 56 s on 4 vCPUs (AMD EPYC).", "Together these used 30 vCPU-minutes."]}}